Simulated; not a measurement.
{"formula": "Ca2SnS4", "space_group": "Ama2", "property": "Bader charges", "method": {"name": "r²SCAN+rVV10, with Bader's analysis of the density", "program": "our DFT code", "known_error": "In our tests on over 100 crystals, our DFT code's and VASP's mean charges of an element differed by 0.01 e in the median, and by about 0.3 e at most, in perchlorates, where our DFT code's match a calculation with all the electrons."}, "notes": ["A Bader charge is not an oxidation state: in a salt it's usually smaller, and in an alloy it also counts how the atoms share the space.", "Our own script averages the atoms' charges, and gives any maximum of the density on a bond between two like atoms of a non-metal or metalloid to those atoms.", "The values leave out spin–orbit coupling.", "The remaining notes are on the crystal's structure and ground state.", "The gap in r²SCAN+rVV10 is typically 20 to 30% too narrow, by our tests."], "caution": "The crystal's structure or ground state is in some doubt; see the notes after the results.", "structure": {"cell": {"a": 9.669, "b": 10.031, "c": 6.977}, "sites": [["Ca", "4a", 0, 0, 0], ["Ca", "4b", 0.25, 0.1918, 0.4616], ["Sn", "4b", 0.25, 0.2766, 0.9738], ["S", "4b", 0.25, 0.0643, 0.8066], ["S", "4b", 0.25, 0.445, 0.734], ["S", "8c", 0.052, 0.2665, 0.1779]], "relaxed_in": "r²SCAN+rVV10", "starting_structure": "a calculated one from the Alexandria database"}, "values": {"mean_charges_e": {"Ca": 1.55, "Sn": 1.56, "S": -1.17}, "mean_basin_volumes_Å3": {"Ca": 14.2, "Sn": 16.6, "S": 31.0}}, "ground_state": {"method": "r²SCAN+rVV10", "program": "our DFT code", "energy_above_hull_meV_per_atom": 79, "magnetic_order": "none"}, "notes_on_the_results": {"notes": ["The remaining notes are on the crystal's structure and ground state.", "Another structure of this formula, one from the Materials Project in space group Pbam, lies 62 meV per atom below the crystal.", "Another structure of this formula, one from the Materials Project in space group Pnma, lies 57 meV per atom below the crystal."]}, "run_times": {"this_property": ["Our DFT code, r²SCAN+rVV10 single point with Bader charges (14 atoms, 144 k-points): 12 s on 16 vCPUs (Intel Xeon)."]}}